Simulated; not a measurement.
{"title": "Ligand exchange on a hydrogen-ended face, on diamond(111), with one H on each top C atom: Hf(NMe₂)₄ binds at C–H and loses NMe₂ as HNMe₂", "sort": "ligand exchange on a hydrogen-ended face", "process": "Steps of this sort occur in a precursor's half-cycle of atomic layer deposition. These molecules and this surface are one of many combinations that were calculated for comparison, and need not be a working process.", "equation": "C–H* + Hf(NMe₂)₄ → C–Hf(NMe₂)₃* + HNMe₂", "notation": "A star marks what is bound to the surface. NMe₂ is dimethylamido.", "surface": "diamond(111), with one H on each top C atom", "molecules": ["Hf(NMe₂)₄, tetrakis(dimethylamido)hafnium (TDMAH)", "HNMe₂, dimethylamine"], "series": [{"series": "on several surfaces: Hf(NMe₂)₄ binds at X–H and loses NMe₂ as HNMe₂", "what_changes": "the surface", "here": "diamond(111), with one H on each top C atom"}, {"series": "on diamond(111), with one H on each top C atom: M(NMe₂)₄ binds at C–H and loses NMe₂ as HNMe₂", "what_changes": "the central atom M", "here": "Hf"}, {"series": "on diamond(111), with one H on each top C atom: HfL₄ binds at C–H and loses L as HL", "what_changes": "the ligand L", "here": "NMe₂"}], "method": {"slab": "The slab was cut from the bulk crystal, with 3 bilayers and an H-capped back. The lowest bilayer and its H are held. The cell has r²SCAN+rVV10's own lattice constants. For this record DFT relaxed all but the 48 held atoms of the slab's 128 (C₉₆H₃₂), in a periodic cell of 10.06 by 10.06 Å at 120° (0.88 nm²) that is 27.5 Å high.", "dft": "Plane-wave PAW DFT in our DFT code, with a cutoff of 510 eV (around which the plane waves fade out), a 2×2 mesh of k-points shifted from Γ by 0.5 and 0.5 of a step, Gaussian smearing of 0.01 eV and a dipole correction. Each gas is one molecule in a box, at the same cutoff. Structures were converged on r²SCAN+rVV10's own forces, to 0.03 eV/Å unless a doubt says otherwise, by our optimiser, in which a learned potential only chooses the next point. Each energy is then a single point with a search for lower electronic states, magnetic ones included. The values in HSE06-D3(BJ), rev-vdW-DF2, RPBE and ωB97M-V are such single points on r²SCAN+rVV10's structures, and not those methods' own minima or saddles. RPBE has no dispersion term, so can put a state that dispersion binds, as it does a large adsorbed molecule, far too high.", "search": "Paths were searched with the potential PET-MAD (PET-MAD-S 1.6, learned from r²SCAN without spin), with D3(BJ) added. From 2 choices of reacting atoms it relaxed 336 poses with the bonds half made, tried to climb from 48 of them to saddles, and drove the bonds from 30 other starts, and found 74 paths, repeats included. A second learned potential made 103 further searches for saddles and relaxed 200 poses of the adsorbed gas. 3 of the lowest paths were then tried in DFT. A path, or another reaction altogether, may exist.", "warnings": "The optimiser's points go through the program's interface for dynamics, which can warn of a trajectory's energy whenever the search jumps to an unrelated structure. A real change of electronic state at a given structure shows against its single point, and is then listed as a doubt."}, "known_errors": ["This sort of step hasn't been checked against measurements. Where 17 of our saddles' energies from the gas were set against experiments, mostly for small molecules on silicon and metals, r²SCAN+rVV10 was off by 0.38 eV on average (70% of their mean size), and too low in 16. On the same structures the error was 0.30 eV (55%) in rev-vdW-DF2, 0.28 eV (51%) in RPBE.", "In 97 random steps of this kind, searched with one potential, a second search with twice the tries found a path more than 0.1 eV lower, or one with no barrier, in 16, where barriers averaged 0.9 eV. Three slower ones hadn't ended, and neither search can find a mechanism that wasn't among its routes.", "On our structures, mostly of non-metals, VASP's single points repeated 133 of r²SCAN+rVV10's barriers to 0.008 eV on average (1% of their mean size), and 159 reaction energies to 0.012 eV (1%). A finer k-mesh moved such values by under 0.01 eV on average (under 1%), and by 0.17 eV at most.", "Energies are electronic ones, extrapolated to no smearing, with no zero-point, thermal or entropy terms and no spin–orbit coupling. They hold for this slab and coverage, and the slab's size wasn't varied for this case."], "doubts": ["Some of these results are doubtful; see the notes after them."], "reacting_bonds": {"where_the_product's_search_began": "at a CH bonded to three C, with that group's own hydrogen", "bonds_to_form": ["H127–N140", "Hf129–C95"], "bonds_to_break": ["C95–H127"], "bonds_free_to_break_or_stay": ["Hf129–N140"]}, "outcome": "No path for this step was found, so the barrier is unknown. One search ended thus: “The search hadn't ended after 540 DFT calculations.” The surface after the step is the product that the potential put first, relaxed by DFT. The lowest product found is another.", "values": [{"quantity": "barrier", "definition": "No path was found.", "eV": null}, {"quantity": "adsorption energy", "definition": "The energy of the adsorbed complex less that of the reactants apart. It's negative where the gas binds, before it reacts. Only places near the reacting sites were searched.", "eV": {"r²SCAN+rVV10": -0.76, "HSE06-D3(BJ)": -0.8, "rev-vdW-DF2": -0.63, "RPBE": 0.68, "ωB97M-V": -0.92}, "agreement": "The slab's 4 methods with dispersion agree on the sign, and span 0.29 eV, or 38% of r²SCAN+rVV10's value. RPBE, without dispersion, has the opposite sign to r²SCAN+rVV10."}, {"quantity": "reaction energy", "definition": "The energy of the products apart less that of the reactants apart. It's negative where the step releases energy.", "eV": {"r²SCAN+rVV10": 1.23, "HSE06-D3(BJ)": 1.09, "rev-vdW-DF2": 1.35, "RPBE": 2.78, "ωB97M-V": 0.97}, "agreement": "The slab's 4 methods with dispersion agree on the sign, and span 0.38 eV, or 31% of r²SCAN+rVV10's value. RPBE, without dispersion, has the same sign as r²SCAN+rVV10."}, {"quantity": "reaction energy to the lowest product found", "definition": "The same equation's energy, to the lowest product of a separate search over sites and conformers, which a learned potential proposed and DFT relaxed. No path to that product was calculated. This case's series take this value. Its route or site, before it relaxed: at a CH bonded to three C, with that group's own hydrogen. In it C95 is bonded to C75, C74, C79 and Hf129; Hf129 is bonded to N149, N140, N158 and C95.", "eV": {"r²SCAN+rVV10": 1.16, "HSE06-D3(BJ)": 1.0, "rev-vdW-DF2": 1.26, "RPBE": 2.7, "ωB97M-V": 0.87}, "agreement": "The slab's 4 methods with dispersion agree on the sign, and span 0.39 eV, or 34% of r²SCAN+rVV10's value. RPBE, without dispersion, has the same sign as r²SCAN+rVV10."}], "states": {"about": "All of these are r²SCAN+rVV10's, unless a key names another method. An atom's number is its place in the cell, and a bonded neighbour is any atom within about 1.3 times the sum of the covalent radii, which at a saddle can be a mere contact. Energies count from the surface before the step, with any arriving gas far away. Stiff vibrations are the harmonic ones above 1300 cm⁻¹, of the atoms around the reacting bonds alone. A slab's gap and edges are those of the whole thin slab at its k-points, surface states and underside included, so they aren't the material's own. Those points omit Γ, so they can overstate even the slab's gap, and serve only to compare states. Where a molecule has no bound empty level, its LUMO is a state of its box. The dipole is the whole cell's, and is positive where its positive end is on top.", "in_order": [{"state": "the surface before the step", "is": "a minimum", "lengths_Å": {"C95–H127": 1.1}, "stiff_vibrations_per_cm": [1313, 1316, 2924], "bonded_neighbours_Å": {"C95": "H127 1.10, C75 1.53, C74 1.53, C79 1.53", "H127": "C95 1.10"}, "bader_charges_e": {"C95": 0.02, "H127": -0.04}, "gap_eV": {"r²SCAN+rVV10": 3.38, "HSE06-D3(BJ)": 3.79}, "band_edges_from_the_vacuum_eV": {"r²SCAN+rVV10": {"highest_filled": -3.97, "lowest_empty": -0.59}, "HSE06-D3(BJ)": {"highest_filled": -4.4, "lowest_empty": -0.61}}, "dipole_e_Å": -0.02}, {"state": "the arriving gas", "is": "a molecule of HfC₈H₂₄N₄", "lengths_Å": {"Hf129–N140": 2.03}, "bonded_neighbours_Å": {"Hf129": "N158 2.03, N131 2.03, N140 2.03, N149 2.04", "N140": "C139 1.44, C141 1.45, Hf129 2.03"}, "bader_charges_e": {"Hf129": 2.4, "N140": -1.27}, "homo_lumo_gap_eV": {"r²SCAN+rVV10": 4.44, "HSE06-D3(BJ)": 4.79}}, {"state": "the adsorbed complex", "is": "a minimum off the path, the lowest that was found with the gas whole, which may lie at another site", "energy_eV": -0.76, "lengths_Å": {"Hf129–N140": 2.03, "H162–H124": 2.2, "H156–H122": 2.21}, "bonded_neighbours_Å": {"H122": "C90 1.10", "H124": "C92 1.10", "Hf129": "N140 2.03, N158 2.03, N131 2.04, N149 2.04", "N140": "C141 1.44, C139 1.45, Hf129 2.03", "H156": "C150 1.10", "H162": "C157 1.10"}, "bader_charges_e": {"H122": -0.03, "H124": -0.03, "Hf129": 2.39, "N140": -1.27, "H156": -0.02, "H162": -0.02, "sum over the atoms from the gas": -0.02}, "gap_eV": {"r²SCAN+rVV10": 3.13, "HSE06-D3(BJ)": 3.57}, "dipole_e_Å": 0.0}, {"state": "the surface after the step", "is": "a minimum", "lengths_Å": {"Hf129–C95": 2.42}, "bonded_neighbours_Å": {"C95": "C74 1.55, C75 1.55, C79 1.55, Hf129 2.42", "Hf129": "N158 2.03, N149 2.04, N131 2.04, C95 2.42, C157 2.84"}, "bader_charges_e": {"C95": -0.42, "Hf129": 2.36}, "gap_eV": {"r²SCAN+rVV10": 2.6, "HSE06-D3(BJ)": 3.39}, "band_edges_from_the_vacuum_eV": {"r²SCAN+rVV10": {"highest_filled": -3.54, "lowest_empty": -0.94}, "HSE06-D3(BJ)": {"highest_filled": -4.01, "lowest_empty": -0.62}}, "dipole_e_Å": 0.19}, {"state": "the leaving gas", "is": "a molecule of C₂H₇N", "lengths_Å": {"H127–N140": 1.01}, "bonded_neighbours_Å": {"H127": "N140 1.01", "N140": "H127 1.01, C139 1.45, C141 1.45"}, "bader_charges_e": {"H127": 0.34, "N140": -1.03}, "homo_lumo_gap_eV": {"r²SCAN+rVV10": 5.15, "HSE06-D3(BJ)": 5.6}}]}, "structures": {"about": "Positions in Å of the reacting groups and the atoms that hold them, with the vacuum along +z. The slab is periodic in its plane, so two bonded atoms may be printed a cell apart. The minima and saddles are r²SCAN+rVV10's.", "the surface before the step": "C74 1.26 -0.73 11.21; C75 0.00 1.45 11.21; C79 2.52 1.45 11.21; C95 1.26 0.73 11.70; H127 1.26 0.73 12.81", "the surface after the step": "C74 1.26 -0.72 11.23; C75 0.01 1.45 11.23; C79 2.50 1.45 11.24; C95 1.25 0.72 11.79; Hf129 1.21 0.69 14.21; C130 2.40 -1.81 15.45; N131 1.18 -1.21 14.96; C132 0.06 -2.09 15.23; H133 3.26 -1.15 15.29; H134 2.35 -2.04 16.52; H135 2.61 -2.76 14.93; H136 0.21 -3.08 14.77; H137 -0.88 -1.69 14.82; H138 -0.08 -2.25 16.31; C148 -1.76 1.10 15.23; N149 -0.44 1.62 14.97; C150 -0.34 2.99 15.46; H151 -1.89 0.10 14.83; H152 -2.54 1.74 14.78; H153 -1.97 1.06 16.32; H154 0.66 3.39 15.28; H155 -1.06 3.64 14.95; H156 -0.54 3.04 16.54; C157 2.35 1.32 16.74; N158 2.68 1.53 15.33; C159 3.90 2.28 15.23; H160 1.42 0.75 16.85; H161 3.15 0.75 17.24; H162 2.23 2.27 17.26; H163 4.16 2.46 14.19; H164 3.82 3.26 15.73; H165 4.75 1.75 15.70"}, "notes_on_the_results": {"doubts": ["In the adsorbed complex the molecule comes within 2.8 Å of its periodic image, so the values are those of a crowded layer."]}, "run_times": ["search for the step's paths with the learned potential PET-MAD and D3(BJ), 2 runs (165 atoms): 5,338 to 6,468 s each on 16 vCPUs (AMD EPYC, Intel Xeon).", "first guesses at the step's saddles with the learned potential PET-MAD and D3(BJ), 2 runs (165 atoms): 766 to 1,307 s each on 16 vCPUs (AMD EPYC).", "searches for saddles and their ends with a learned potential, and not DFT, 4 runs (165 atoms): 38 to 169 s each on one shared H100.", "relaxations with a learned potential, and not DFT, 3 runs (155 to 165 atoms): 38 to 52 s each on one shared H100.", "checks of the proposed structures with the learned potential PET-MAD and D3(BJ), 3 runs (165 atoms): 45 to 72 s each on 8 vCPUs (AMD EPYC).", "r²SCAN+rVV10 relaxation in our DFT code, with the learned potential PET-MAD choosing the steps, 13 runs (128 to 165 atoms): 46 to 324 s each on 16 vCPUs (AMD EPYC, Intel Xeon).", "r²SCAN+rVV10 single point in our DFT code, with a search for lower electronic states, 13 runs (128 to 165 atoms): 88 to 389 s each on 16 vCPUs (AMD EPYC, Intel Xeon).", "r²SCAN+rVV10 relaxation of a molecule in our DFT code, with the learned potential PET-MAD choosing the steps (37 atoms): 147 s on 16 vCPUs (AMD EPYC).", "r²SCAN+rVV10 single point of a molecule in our DFT code, with a search for lower electronic states (37 atoms): 45 s on 16 vCPUs (AMD EPYC).", "r²SCAN+rVV10 search for saddles and their ends in our DFT code, with the learned potential PET-MAD choosing the steps, 2 runs (165 atoms): 7,844 to 11,633 s each on 16 vCPUs (AMD EPYC, Intel Xeon).", "search for the lowest product with the learned potential PET-MAD and D3(BJ) (165 atoms): 556 s on 16 vCPUs (Intel Xeon).", "r²SCAN+rVV10 relaxation of a molecule in our DFT code, with the learned potential PET-MAD choosing the steps, 2 runs (10 atoms): 25 to 27 s each on 8 vCPUs (AMD EPYC).", "r²SCAN+rVV10 single point of a molecule in our DFT code, with a search for lower electronic states, 2 runs (10 atoms): 20 to 24 s each on 8 vCPUs (AMD EPYC).", "rev-vdW-DF2 single point in our DFT code, with a search for lower electronic states, 5 runs (128 to 165 atoms): 52 to 139 s each on 16 vCPUs (AMD EPYC, Intel Xeon).", "RPBE single point in our DFT code, with a search for lower electronic states, 5 runs (128 to 165 atoms): 40 to 159 s each on 16 vCPUs (AMD EPYC, Intel Xeon).", "HSE06-D3(BJ) single point in our DFT code, with a search for lower electronic states, 4 runs (128 to 165 atoms): 13 to 22 s each on one H200.", "ωB97M-V single point in our DFT code, with a search for lower electronic states, 4 runs (128 to 165 atoms): 27 to 34 s each on one H200.", "rev-vdW-DF2 single point of a molecule in our DFT code, with a search for lower electronic states (37 atoms): 27 s on 16 vCPUs (AMD EPYC).", "RPBE single point of a molecule in our DFT code, with a search for lower electronic states (37 atoms): 30 s on 16 vCPUs (Intel Xeon).", "HSE06-D3(BJ) single point of a molecule in our DFT code, with a search for lower electronic states (37 atoms): 12 s on one H200.", "ωB97M-V single point of a molecule in our DFT code, with a search for lower electronic states (37 atoms): 19 s on one H200.", "rev-vdW-DF2 single point of a molecule in our DFT code, with a search for lower electronic states (10 atoms): 12 s on 8 vCPUs (AMD EPYC).", "RPBE single point of a molecule in our DFT code, with a search for lower electronic states (10 atoms): 7 s on 8 vCPUs (AMD EPYC).", "HSE06-D3(BJ) single point of a molecule in our DFT code, with a search for lower electronic states (10 atoms): 15 s on 8 vCPUs (AMD EPYC).", "ωB97M-V single point of a molecule in our DFT code, with a search for lower electronic states (10 atoms): 38 s on 8 vCPUs (AMD EPYC).", "r²SCAN+rVV10 force constants by finite differences in our DFT code, 5 runs (37 to 165 atoms): 243 to 2,759 s each on 16 vCPUs (AMD EPYC, Intel Xeon).", "r²SCAN+rVV10 force constants by finite differences in our DFT code (10 atoms): 129 s on 8 vCPUs (AMD EPYC).", "HSE06-D3(BJ) single point in our DFT code, with a search for lower electronic states (165 atoms): 1,154 s on 16 vCPUs (Intel Xeon).", "ωB97M-V single point in our DFT code, with a search for lower electronic states (165 atoms): 1,188 s on 16 vCPUs (AMD EPYC)."]}